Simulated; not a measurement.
{"formula": "C14H28MnN2O12S2", "space_group": "P-1", "property": "refractive index and optical absorption", "method": {"name": "r²SCAN+rVV10 by independent particles, moved to HSE06's gap, without excitons, local fields, phonons or spin–orbit coupling", "program": "dft", "known_error": "We have no test on magnets, and in our tests on 54 other crystals with direct gaps over 1.2 eV, it missed the refractive index measured below the gap by 3% on average."}, "notes": ["In a magnet one shift for all transitions is crude, and those within an ion's own shell, which colour many such crystals, are missing.", "The onsets share the error of HSE06's gap. We have no test on such salts of divalent manganese, and in our tests on ten ionic halides without moments, to which it gave 4 to 6 eV, HSE06 was 1.1 to 2.6 eV narrower than the measured band gap.", "Coordinates of k are in the reciprocal axes of the conventional cell.", "The remaining notes are on the crystal's structure and ground state.", "Without a U, the gap in r²SCAN+rVV10 of a compound with moments on an open d shell can be several times too narrow.", "r²SCAN+rVV10 can choose the wrong magnetic order, or give one to a crystal that really has none."], "caution": "The crystal's structure or ground state is in some doubt; see the notes after the results.", "structure": {"cell": {"a": 6.599, "b": 7.998, "c": 10.858, "alpha": 81.87, "beta": 78.39, "gamma": 75}, "sites": [["N", "2i", 0.3126, 0.5998, 0.8129], ["H", "2i", 0.001, 0.42, 0.4162], ["H", "2i", 0.0833, 0.2131, 0.6039], ["H", "2i", 0.1637, 0.6829, 0.8299], ["H", "2i", 0.1603, 0.975, 0.297], ["H", "2i", 0.1783, 0.6574, 0.0976], ["H", "2i", 0.2465, 0.4229, 0.7113], ["H", "2i", 0.2998, 0.1524, 0.8842], ["H", "2i", 0.3224, 0.5037, 0.8874], ["H", "2i", 0.3676, 0.7524, 0.0542], ["H", "2i", 0.3864, 0.969, 0.8361], ["H", "2i", 0.4258, 0.6701, 0.8094], ["H", "2i", 0.4272, 0.255, 0.434], ["H", "2i", 0.5131, 0.4448, 0.6764], ["H", "2i", 0.4852, 0.957, 0.3838], ["Mn", "1a", 0, 0, 0], ["C", "2i", 0.06, 0.7776, 0.4338], ["C", "2i", 0.1064, 0.6613, 0.5381], ["C", "2i", 0.1964, 0.884, 0.3779], ["C", "2i", 0.2922, 0.6473, 0.5852], ["C", "2i", 0.3464, 0.5157, 0.6937], ["C", "2i", 0.379, 0.8739, 0.427], ["C", "2i", 0.4278, 0.7553, 0.5295], ["O", "2i", 0.0887, 0.17, 0.1154], ["O", "2i", 0.1222, 0.456, 0.1409], ["O", "2i", 0.2128, 0.7696, 0.0653], ["O", "2i", 0.255, 0.0604, 0.8534], ["O", "2i", 0.3589, 0.2929, 0.9738], ["O", "2i", 0.3951, 0.2023, 0.1926], ["S", "2i", 0.2402, 0.2819, 0.1072]], "relaxed_in": "r²SCAN+rVV10", "starting_structure": "a measured one from the Crystallography Open Database"}, "values": {"refractive_index_at_long_wavelengths": 1.59, "electronic_permittivity": 2.53, "refractive_index_at_589_nm": 1.61, "refractive_index_at_589_nm_by_polarisation": {"at 48° from c": 1.5, "at 14° from a": 1.66, "at 47° from c": 1.66}, "birefringence_at_long_wavelengths": 0.146, "birefringence_at_589_nm": 0.158, "abbe_number": 49, "onset_of_direct_absorption_at_1_per_μm_eV": 6.43, "onset_above_band_gap_eV": 1.42, "onset_of_direct_absorption_at_10_per_μm_eV": 6.53, "direct_absorption_at_589_nm_per_μm": 0, "efficiency_of_an_ideal_solar_cell_0.5_μm_thick_by_direct_absorption_percent": 0.0}, "ground_state": {"method": "r²SCAN+rVV10", "program": "dft", "energy_above_hull_meV_per_atom": 114, "magnetic_order": "ferromagnetic", "kind_of_order_is_decided_in_this_method": false}, "notes_on_the_results": {"notes": ["Every transition is moved up by 1.85 eV, which makes the least direct gap 5.03 eV, as in HSE06. The band gap in HSE06 is 5.00 eV, and without phonons nothing is absorbed between the two.", "The transition across r²SCAN+rVV10's least direct gap, at the zone-boundary point k = (0, 0, 0.5), is forbidden or nearly so: its Kane energy 2|p|²/m is under 0.01 eV. The first transition at that point whose mean Kane energy is 1 eV or more lies 1.61 eV higher.", "Direct absorption that is under 1 per μm, but can still matter in a thick piece, begins at the least direct gap of 5.03 eV.", "Some polarisation reaches 1 per μm at 6.38 eV, and at 6.92 eV all of them do, a spread of 0.54 eV. The first polarisation lies at 49° from a and the last at 46° from c, 67° apart.", "Up to 12 eV, the mean ε₂, smoothed by 0.1 eV, has a peak of 4.9 at 7.1 eV.", "The remaining notes are on the crystal's structure and ground state.", "Its volume ends 6% smaller than in the measured structure from which it began. The calculation leaves out thermal and zero-point expansion.", "The magnetic order is undecided, since the lowest states are too close to rank with confidence."]}, "run_times": {"this_property": ["HSE06 single point with band energies (59 atoms, 12 k-points, bands at 6 k-points, spin-polarised): 49 s on 16 vCPUs (AMD EPYC).", "r²SCAN+rVV10 single point with independent-particle optics (59 atoms, 80 k-points, 40-point k-mesh for the optics, 240 bands, k·p interpolation between the k-points, spin-polarised): 2.1 min on 16 vCPUs (AMD EPYC).", "r²SCAN+rVV10 single point with independent-particle optics (59 atoms, 80 k-points, 1 k-point for the optics, 86 empty bands, spin-polarised): 2.2 min on 16 vCPUs (AMD EPYC).", "Together these used 82 vCPU-minutes."]}}